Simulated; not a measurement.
{"formula": "La3Ni7Ga4", "space_group": "C2/m", "property": "orbital make-up of the electronic states", "method": {"name": "r²SCAN, with Löwdin's projections of the states", "program": "our DFT code", "known_error": "In our tests on 61 crystals, our DFT code and VASP agreed within 0.05 eV on a centre and 1 point on a share nine times in ten, but another choice of orbitals often changes a share by 10 to 60% of itself, and typically moves a centre by 0.1 eV, or by 0.3 for an early metal's d and 0.7 for a metal's p."}, "notes": ["Our DFT code projects the states on free atoms' orbitals, made orthogonal by Löwdin's method, and our own script averages over energy, so counts and shares are approximate.", "A shell's centre is the mean energy of the middle 80% of its filled states, over all its element's atoms, and its marks are the means around their 10% and 90% points. Its count includes its share of the bonds, so a formally empty shell has one too.", "Energies are from the Fermi level, and states are counted down to −12 eV, or −17 for La 5d, Ga 4s and Ga 4p. A shell may have gaps between its marks, so its centre is a mean and needn't be a level. Weight in a distant band can pull a mark far out, and the centre too.", "Densities of states are of both spins, and are converged to about 5%, except beside narrow peaks and in dips. Those at the Fermi level are averaged over about 0.1 eV, so beside a steep edge they take in its tail.", "The rest of the states lies in shells that aren't named, such as most elements' outer s, or in no orbital, as between the atoms. Most metals' empty p shells aren't projected on, so their neighbours' counts and shares take in part of that weight.", "The d shell of La is wide enough to take in part of the neighbours' states, so its weight in the filled states and at the Fermi level can be too high.", "The f shell of La is empty in the free atom, so its count is mixed in from other states, and its weight in the filled states and at the Fermi level depends much on the projection."], "structure": {"cell": {"a": 14.646, "b": 4.053, "c": 9.38, "beta": 122.97}, "sites": [["La", "2a", 0, 0, 0], ["La", "4i", 0.3126, 0, 0.3261], ["Ni", "2c", 0, 0, 0.5], ["Ni", "4i", 0.1093, 0, 0.8256], ["Ni", "4i", 0.3451, 0, 0.734], ["Ni", "4i", 0.5007, 0, 0.7001], ["Ga", "4i", 0.1095, 0, 0.377], ["Ga", "4i", 0.3199, 0, 0.9907]], "relaxed_in": "r²SCAN", "starting_structure": "a calculated one from the Alexandria database"}, "values": {"filled_shells": {"La 5d": {"electrons_per_atom": 2.4, "centre_eV": -2.73, "lower_mark_eV": -6.4, "upper_mark_eV": -0.6}, "La 4f": {"electrons_per_atom": 0.2, "centre_eV": -1.64, "lower_mark_eV": -3.6, "upper_mark_eV": -0.3}, "Ni 3d": {"electrons_per_atom": 8.9, "centre_eV": -1.82, "lower_mark_eV": -3.0, "upper_mark_eV": -0.8}, "Ga 4s": {"electrons_per_atom": 1.2, "centre_eV": -6.72, "lower_mark_eV": -8.3, "upper_mark_eV": -2.7}, "Ga 4p": {"electrons_per_atom": 2.3, "centre_eV": -2.87, "lower_mark_eV": -7.3, "upper_mark_eV": -0.6}}, "states_at_the_fermi_level_per_eV_per_atom": 0.53, "mean_states_per_eV_per_atom_in_ranges_from_the_fermi_level": {"−1.5 to 0 eV": 1.35, "−0.3 to 0 eV": 0.53, "0 to 0.3 eV": 0.55, "0 to 1.5 eV": 0.55}, "shares_at_the_fermi_level_percent": {"Ni 3d": 44, "Ga 4p": 23, "La 5d": 17, "La 4f": 3, "Ga 4s": 2, "the rest": 10}, "states_at_the_fermi_level_per_eV_per_atom_of_its_element": {"La 5d": 0.43, "La 4f": 0.075, "Ni 3d": 0.47, "Ga 4s": 0.037, "Ga 4p": 0.43}}, "ground_state": {"method": "r²SCAN", "program": "our DFT code", "energy_above_hull_meV_per_atom": 57, "magnetic_order": "none"}, "notes_on_the_results": {"notes": ["Within 1.5 eV of the Fermi level the density of states, per eV and atom and averaged over about 0.1 eV, is highest (2.44) at −1.45 eV. Within 1.5 eV of the Fermi level it is lowest (0.49) at +1.15 eV."]}, "run_times": {"this_property": ["Our DFT code, r²SCAN single point with density of states (14 atoms, 10×10×10 k-mesh, 18×18×18 k-mesh for the density of states): 9.0 min on 16 vCPUs (Intel Xeon)."]}}